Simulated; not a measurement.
{"formula": "LiTl2AgTe4", "space_group": "I-4", "property": "spin–orbit splittings at the band edges", "method": {"name": "r²SCAN with spin–orbit coupling", "program": "dft", "known_error": "In our tests on 11 semiconductors with no atom heavier than tellurium, r²SCAN's split-off energies were typically 5% under the measured ones (in Carrier and Wei, arXiv:cond-mat/0403409), while its gaps are usually too narrow, and its spin splittings have had only one test against measurement (Sakano et al., arXiv:1205.3005)."}, "notes": ["The bands, and so the gap, were made self-consistent with spin–orbit coupling, with no atom moved.", "Coordinates of k are in the reciprocal axes of the conventional cell.", "The remaining notes are on the crystal's structure and ground state.", "The ground state's two gaps alone don't show whether spin–orbit coupling has inverted the bands.", "r²SCAN+rVV10 puts Cu's and Ag's filled d levels too high, so such a compound's gap is typically 0.6 to 1.1 eV too narrow, and can close.", "With spin–orbit coupling a gap in r²SCAN+rVV10 is usually too narrow, unless the bands are inverted, so it needn't be nearer the real one than the gap without."], "caution": "Some of these results are doubtful; see the notes after them.", "structure": {"cell": {"a": 6.487, "c": 12.952}, "sites": [["Li", "2a", 0, 0, 0], ["Tl", "2b", 0, 0, 0.5], ["Tl", "2c", 0, 0.5, 0.25], ["Ag", "2d", 0, 0.5, 0.75], ["Te", "8g", 0.2338, 0.2474, 0.8761]], "relaxed_in": "r²SCAN+rVV10", "starting_structure": "a calculated one from the Open Quantum Materials Database"}, "values": {"r²SCAN_gap_without_the_coupling_eV": 0.44, "r²SCAN_gap_with_the_coupling_eV": 0.2, "valence_top_at": "near k = (0.01, 0, 0.01)", "conduction_bottom_at": "near k = (0.01, 0, 0.01)", "valence_split_off_energy_eV": 0.71, "valence_spin_splitting_meV": 1, "conduction_spin_splitting_meV": 8, "conduction_spin_splitting_coefficient_α_eV_Å": 0.78}, "ground_state": {"method": "r²SCAN+rVV10", "program": "dft", "energy_above_hull_meV_per_atom": 71, "magnetic_order": "none"}, "notes_on_the_results": {"notes": ["In so narrow a gap the coupling may have inverted the bands, which this calculation doesn't check.", "r²SCAN's gap with the coupling, 0.20 eV, is well under HSE06's with spin–orbit coupling, 0.50, which can make the spin splittings many times too large.", "Without the coupling, the valence edge at Γ has three levels within 1.0 meV. With it, the second pair of levels there lies 1.2 meV lower than the first, and the third 713 meV lower. That fits one threefold level which the crystal field has split, with a split-off energy of 712 meV, though the levels' orbitals weren't examined.", "Without the coupling, the conduction edge isn't a threefold level that lies clear of the other bands, so it gets no split-off energy.", "Spins at the valence edge: the band's two branches lie within 1 meV of each other. At Γ the level is fourfold, or nearly, so no one linear coefficient describes it. In the directions that were tried, a step of 0.004 Å⁻¹ parts the two levels nearest the gap as an α of up to 0.14 eV Å would, which doesn't count.", "Spins at the conduction edge: the band's two branches lie 7.8 meV apart. The edge lies 0.006 Å⁻¹ from Γ, where time reversal makes them meet, and under 1 meV lower than the band there. Near Γ they part by 2αk, with a linear coefficient α of 0.78 eV Å across [0 0 1] and next to nothing along it. The spins turn the opposite way to k as k goes round the point, in Dresselhaus's pattern. Their component along any one axis makes up at most 50% of their squared length, with each direction of k weighted by its splitting squared. Rashba's pattern makes up 0% of the spins' squared length, with the same weights."]}, "run_times": {"this_property": ["r²SCAN single point, 2 runs (8 atoms): 13 s (32 k-points) and 22 s (128 k-points) on 4 vCPUs (Intel Xeon).", "r²SCAN single point with band energies, 2 runs (8 atoms, 75 k-points): 20 s (bands at 3 k-points) and 47 s (bands at 80 k-points) on 4 vCPUs (Intel Xeon).", "r²SCAN+SOC single point with band energies (8 atoms, 75 k-points, with a search for the band edges over many further k-points): 48 s on 16 vCPUs (Intel Xeon).", "Together these used 20 vCPU-minutes."]}}